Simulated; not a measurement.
{"formula": "LaMg8", "space_group": "I4/mmm", "property": "relaxed structure and formation energy", "method": {"name": "r²SCAN", "program": "dft", "known_error": "On alloys and other crystals with few anions or none in our tests, it missed measured formation enthalpies by 0.05 eV per atom and volumes by 1.5% on average. Its competing phases and elements may have used any of our builds. Put on one zero, their energies agreed within 0.13 meV per atom in nine of ten, but about one magnetic run in fifty ended in another state."}, "notes": ["A learned potential took the relaxation's first steps, and DFT finished it. No distortion of lower symmetry was looked for, except any that an order of spins or orbitals brings, so the crystal may be unstable against one.", "The hull is built from a list of measured and predicted phases of these elements, in the same method. Most of those were relaxed by a learned potential and then loosely by DFT, which in a few left the potential's cell as it was.", "The states at the Fermi level are averaged over about 0.1 eV.", "A label such as Mg1 counts that element's sites, in the structure's order.", "The formation energy is relative to double hcp La and hcp Mg.", "Our list of phases has no other structure of this formula, so none was compared."], "values": {"formation_energy_eV_per_atom": -0.033, "energy_above_hull_meV_per_atom": 62, "cohesive_energy_eV_per_atom": 1.99, "band_gap_eV": 0.0, "states_at_fermi_level_per_eV_per_atom": 0.3, "unenhanced_sommerfeld_coefficient_mJ_per_K2_per_mol_of_atoms": 0.7, "density_g_per_cm3": 2.47, "volume_Å3_per_atom": 24.85, "magnetic_order": "none", "dimensions_of_bonding": 3, "is_polar": false, "nearest_neighbours_Å": {"Mg–Mg": 3.04, "La–Mg": 3.29}, "neighbours": {"La": "12 Mg (4 at 3.29 and 8 at 3.40 Å) [cuboctahedron]", "Mg1": "10 Mg at 3.13 to 3.38 Å and 2 La at 3.40 Å [cuboctahedron]", "Mg2": "11 Mg at 3.04 to 3.35 Å and 1 La at 3.29 Å [cuboctahedron]"}, "lowest_mixture_of_other_formulas": [{"formula": "La2Mg17", "space_group": "P6_3/mmc", "share_of_atoms": 0.96, "formation_energy_eV_per_atom": -0.093, "structure_is_from": "the Materials Project"}, {"formula": "LaMg3", "space_group": "Fm-3m", "share_of_atoms": 0.04, "formation_energy_eV_per_atom": -0.152, "structure_is_from": "the Materials Project"}], "energy_above_that_mixture_meV_per_atom": 62}, "structure": {"cell": {"a": 9.628, "c": 4.827}, "sites": [["La", "2a", 0, 0, 0], ["Mg", "8h", 0.3246, 0.3246, 0], ["Mg", "8i", 0.3421, 0, 0]], "relaxed_in": "r²SCAN", "before_relaxation": {"source": "a calculated one from the Alexandria database", "space_group": "I4/mmm", "cell": {"a": 9.65, "c": 4.834}, "sites": [["La", "2a", 0, 0, 0], ["Mg", "8h", 0.3261, 0.3261, 0], ["Mg", "8i", 0.3415, 0, 0]]}}, "notes_on_the_results": {"notes": ["The relaxed crystal is itself among the listed phases, one from Alexandria.", "No lower state came from starting with parallel or opposed spins."]}, "run_times": {"relaxation_and_ground_state": ["The learned potential PET-MAD, first guess at the structure, which DFT may not use (9 atoms): 12 s on 4 vCPUs (AMD EPYC).", "r²SCAN single point, 7 runs: from 8 s (9 atoms, 160 k-points, light settings) to 19 s (18 atoms, 80 k-points, spin-polarised, light settings) on 4 vCPUs (AMD EPYC), summing to 83 s.", "r²SCAN single point, 2 runs (18 atoms, spin-polarised, light settings): 7 s (80 k-points) and 11 s (96 k-points) on 16 vCPUs (AMD EPYC).", "r²SCAN relaxation (9 atoms, 160 k-points, 5 steps): 16 s on 4 vCPUs (AMD EPYC).", "r²SCAN relaxation (9 atoms, 375 k-points, 4 steps): 10 s on 16 vCPUs (AMD EPYC).", "r²SCAN single point with band energies (9 atoms, 192 k-points, bands at 129 k-points): 8 s on 16 vCPUs (AMD EPYC).", "Together these used 17 vCPU-minutes."]}}